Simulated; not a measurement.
{"material": "BeO with Zn on 16.7% of the cation sites, stress-free", "series": ["BeO with n Zn on cation sites, in a cell of 48 formula units, stress-free: the number n changes"], "method": "Plane-wave PAW DFT in our DFT code, with static nuclei, in a neutral periodic cell of 48 formula units, Be40Zn8O48. Structures were searched with the learned potential PET-MAD, which also proposed the steps, and relaxed on r²SCAN+rVV10's forces at the k-point (¼, ¼, ¼). Values in r²SCAN, PBEsol and LDA are each relaxed again in that functional, on its own lattice, and HSE06's are single points on the r²SCAN+rVV10 structures. Energies, gaps and charges are taken on four k-points that include Γ, after a search for lower electronic states, which also tries spin in the main method, and in the others if the gap is narrow. A gap is between the last filled and the first empty level there, a defect's included. The smooth cutoff is centred at 570 eV, or 510 eV in HSE06. The cell's size and c/a are free, and it keeps its hexagonal or cubic shape. The cations are in one fixed quasi-random arrangement. Coordinations are Hoppe's effective ones, with their weighted bond lengths. The layered structure is the wurtzite's own cell, relaxed with each column's mean buckling held at zero, so it needn't be a minimum. Rock salt and zinc blende have a quasi-random arrangement of their own. Two cells' levels are lined up by the mean electrostatic potential at their O atoms. There is no vibrational, surface or interface energy.", "known_errors": ["The checks against measurements give mean differences, for r²SCAN+rVV10 unless another method is named. Our marks were set beforehand. A value's is in brackets, and changes between compositions or stresses have to be within 50% of their size, with 80% going the right way.", "The lattice constant a, against AlScN and GaScN films: 0.8% off on 13 values (mark 1%); the changes are 31% off; 9 of 9 go the right way. This met our marks.", "The ratio c/a, against AlScN, AlBN, GaScN and ZnMgO films: 0.9% off on 20 values (mark 1.5%); the changes are 33% off; 12 of 12 go the right way. This met our marks.", "The HSE06 gap, against AlScN, AlBN, AlYN and ZnMgO films: 12% off on 13 values (mark 10%); the changes are 39% off; 7 of 8 go the right way. This missed our marks.", "The dopant's share past which rock salt is lower than wurtzite, against where it first appears in films: 33% off on 4 values (mark 25%). This missed our marks. It's 49% against 35 to 40% in AlScN, 37% against 58% in ZnMgO, and 19% against 30% in AlCrN.", "Other dopants weren't checked, nor the effects of vacancies or strain.", "VASP's r²SCAN+rVV10 differs by 1% on 7 energies (of 339 meV per formula unit on average).", "In undoped crystals, on 33 energies (of 350 meV per formula unit on average), the differences from the RPA are 3% for r²SCAN+rVV10, 5% for r²SCAN, 9% for PBEsol, 6% for LDA and 4% for HSE06.", "A doped cell's stress-free phases are searched twice, the second time harder. So a lower form may remain.", "Another quasi-random arrangement of the dopants changed 36 energies between phases by 5% on average, and 27 meV per formula unit at most."], "energy_over_the_wurtzite_phase_meV_per_formula_unit": {"layered hexagonal (held flat)": {"r²SCAN+rVV10": 265.7, "r²SCAN": 243.3, "PBEsol": 266.7, "LDA": 298.8, "HSE06": 235.3, "methods_agree_on_the_sign": "yes"}, "zinc blende": {"r²SCAN+rVV10": 7.8, "r²SCAN": 8.6, "PBEsol": 6.4, "LDA": 5.1, "HSE06": 11.3, "methods_agree_on_the_sign": "yes"}}, "lowest_of_these": {"r²SCAN+rVV10": "wurtzite", "r²SCAN": "wurtzite", "PBEsol": "wurtzite", "LDA": "wurtzite", "HSE06": "wurtzite"}, "changes": {"from": "BeO, stress-free", "the layered hexagonal (held flat) phase's energy over the wurtzite phase's, in meV per formula unit": {"r²SCAN+rVV10": -24.9, "r²SCAN": -21.7, "PBEsol": -30.8, "LDA": -36.3, "HSE06": -24.1, "methods_agree_on_the_sign": "yes"}, "the zinc blende phase's energy over the wurtzite phase's, in meV per formula unit": {"r²SCAN+rVV10": -5.8, "r²SCAN": -5.6, "PBEsol": -7.0, "LDA": -7.2, "HSE06": -4.5, "methods_agree_on_the_sign": "yes"}, "the wurtzite phase's gap, in eV": {"r²SCAN+rVV10": -3.14, "r²SCAN": -3.13, "PBEsol": -2.86, "LDA": -3.04, "HSE06": -2.88, "methods_agree_on_the_sign": "yes"}, "the wurtzite phase's last filled and first empty levels, in eV": {"HSE06": [0.51, -2.36]}}, "phases": {"wurtzite": {"search": "PET-MAD relaxed 51 starts, of which 51 kept this phase, and r²SCAN+rVV10 refined 2.", "r²SCAN+rVV10": {"a_A": 2.78, "c_A": 4.507, "c_over_a": 1.621, "mean_u": 0.3781, "least_and_most_buckling_of_a_column_A": [0.32, 0.66], "volume_per_cation_site_A3": 15.09, "by_element": {"Be": {"coordination": 4.0, "bond_A": 1.66, "bader_charge_e": 1.76}, "Zn": {"coordination": 4.0, "bond_A": 1.908, "bader_charge_e": 1.29}, "O": {"coordination": 3.7, "bond_A": 1.675, "bader_charge_e": -1.68}}}, "r²SCAN": {"a_A": 2.785, "c_A": 4.515}, "PBEsol": {"a_A": 2.784, "c_A": 4.516}, "LDA": {"a_A": 2.755, "c_A": 4.472}, "gap_eV": {"r²SCAN+rVV10": 5.41, "r²SCAN": 5.43, "PBEsol": 4.66, "LDA": 4.9, "HSE06": 6.74}}, "layered hexagonal (held flat)": {"r²SCAN+rVV10": {"a_A": 2.788, "c_A": 5.107, "c_over_a": 1.832, "mean_u": 0.5, "least_and_most_buckling_of_a_column_A": [0.0, 0.0], "volume_per_cation_site_A3": 17.19, "by_element": {"Be": {"coordination": 3.0, "bond_A": 1.567, "bader_charge_e": 1.76}, "Zn": {"coordination": 3.2, "bond_A": 1.865, "bader_charge_e": 1.31}, "O": {"coordination": 2.7, "bond_A": 1.576, "bader_charge_e": -1.69}}}, "r²SCAN": {"a_A": 2.782, "c_A": 5.321}, "PBEsol": {"a_A": 2.799, "c_A": 5.04}, "LDA": {"a_A": 2.783, "c_A": 4.819}, "gap_eV": {"r²SCAN+rVV10": 4.61, "r²SCAN": 4.44, "PBEsol": 4.03, "LDA": 4.41, "HSE06": 5.97}, "last_filled_and_first_empty_levels'_shifts_from_the_wurtzite_phase_eV": {"HSE06": [0.07, -0.7]}}, "rock salt": {"search": "PET-MAD relaxed 27 starts, of which 0 kept this phase, and r²SCAN+rVV10 refined 2.", "not_found": "In r²SCAN+rVV10 it distorted past our own limit of 0.40 Å rms. It ended 1.06 Å rms from that lattice's sites. That end lies at +482.4 meV per formula unit from the wurtzite phase."}, "zinc blende": {"search": "PET-MAD relaxed 51 starts, of which 51 kept this phase, and r²SCAN+rVV10 refined 2.", "r²SCAN+rVV10": {"a_A": 3.919, "volume_per_cation_site_A3": 15.04, "by_element": {"Be": {"coordination": 4.0, "bond_A": 1.659, "bader_charge_e": 1.76}, "Zn": {"coordination": 4.0, "bond_A": 1.908, "bader_charge_e": 1.27}, "O": {"coordination": 3.7, "bond_A": 1.673, "bader_charge_e": -1.68}}}, "r²SCAN": {"a_A": 3.926}, "PBEsol": {"a_A": 3.925}, "LDA": {"a_A": 3.884}, "gap_eV": {"r²SCAN+rVV10": 5.19, "r²SCAN": 5.2, "PBEsol": 4.47, "LDA": 4.7, "HSE06": 6.5}, "last_filled_and_first_empty_levels'_shifts_from_the_wurtzite_phase_eV": {"HSE06": [-0.07, -0.31]}}}, "r²SCAN+rVV10_structure_of_the_wurtzite_phase": {"cell_A": [[8.341, 0.0, 0.0], [0.0, 9.631, 0.0], [0.0, 0.0, 9.015]], "fractional_positions": {"Be": "0.0029 0.9998 0.9974; 0.1624 0.2475 0.9975; 0.9975 0.1612 0.2447; 0.1605 0.4087 0.2453; 0.9933 0.0004 0.4982; 0.1569 0.2508 0.4955; 0.9977 0.1659 0.7474; 0.1566 0.4094 0.7544; 0.0052 0.5032 0.9953; 0.1607 0.7533 0.0040; 0.0043 0.6748 0.2468; 0.1578 0.9221 0.2455; 0.9955 0.4995 0.5059; 0.1538 0.7583 0.5017; 0.9967 0.6691 0.7498; 0.1573 0.9214 0.7540; 0.3275 0.9993 0.9992; 0.4984 0.2513 0.0033; 0.3296 0.1704 0.2436; 0.5036 0.4015 0.2467; 0.5057 0.2452 0.4928; 0.3288 0.1607 0.7517; 0.3284 0.4912 0.0101; 0.4976 0.7529 0.0003; 0.5043 0.9248 0.2530; 0.5110 0.7573 0.5110; 0.5007 0.9195 0.7526; 0.8333 0.2514 0.9928; 0.6703 0.1611 0.2534; 0.6753 0.9980 0.5002; 0.8339 0.2482 0.5056; 0.6679 0.1642 0.7435; 0.8392 0.4194 0.7523; 0.6627 0.4998 0.9984; 0.8434 0.7502 0.9952; 0.8400 0.9191 0.2531; 0.6765 0.4997 0.5110; 0.8365 0.7496 0.5070; 0.6769 0.6733 0.7531; 0.8401 0.9162 0.7461", "Zn": "0.3306 0.0033 0.4958; 0.5047 0.4051 0.7503; 0.3326 0.6670 0.2482; 0.3309 0.4958 0.4876; 0.3291 0.6742 0.7561; 0.6687 0.0015 0.9980; 0.8415 0.4137 0.2512; 0.6710 0.6700 0.2539", "O": "0.9985 0.0031 0.1842; 0.1586 0.2463 0.1825; 0.9953 0.1638 0.4357; 0.1362 0.4073 0.4275; 0.9981 0.0049 0.6851; 0.1625 0.2455 0.6860; 0.9982 0.1652 0.9334; 0.1635 0.4116 0.9402; 0.0220 0.5151 0.1773; 0.1493 0.7661 0.1828; 0.9978 0.6639 0.4374; 0.1411 0.9126 0.4277; 0.0008 0.5009 0.6922; 0.1411 0.7657 0.6839; 0.0038 0.6654 0.9337; 0.1646 0.9177 0.9402; 0.3307 0.0045 0.1923; 0.5037 0.2394 0.1875; 0.3298 0.1921 0.4255; 0.5283 0.4073 0.4347; 0.3274 0.9961 0.7075; 0.4968 0.2214 0.6740; 0.3321 0.1673 0.9395; 0.4938 0.4162 0.9593; 0.3324 0.4723 0.1965; 0.5031 0.7783 0.1746; 0.3340 0.6955 0.4625; 0.5231 0.9110 0.4358; 0.3082 0.4868 0.6969; 0.5223 0.7622 0.6907; 0.3291 0.6613 0.9710; 0.4789 0.9089 0.9313; 0.6720 0.9998 0.2092; 0.8322 0.2285 0.1768; 0.6721 0.1637 0.4395; 0.8343 0.4151 0.4624; 0.6722 0.9994 0.6922; 0.8329 0.2505 0.6896; 0.6632 0.1891 0.9255; 0.8361 0.4195 0.9407; 0.6474 0.4892 0.1751; 0.8535 0.7624 0.1788; 0.6698 0.6642 0.4632; 0.8352 0.9132 0.4416; 0.6863 0.5107 0.6926; 0.8374 0.7523 0.6903; 0.6681 0.6689 0.9405; 0.8554 0.9078 0.9277"}}, "run_times": ["one phase's search with PET-MAD, and its r²SCAN+rVV10 relaxations in our DFT code, 6 runs (96 atoms): 69 to 622 s each on 8 vCPUs (AMD EPYC 9755, Intel Xeon).", "one route's r²SCAN+rVV10 relaxations and elastic bands in our DFT code, with starts and steps from PET-MAD (96 atoms): 631 s on 8 vCPUs (AMD EPYC 9755).", "r²SCAN+rVV10 single points in our DFT code, with a search for lower electronic states and Bader charges (96 atoms): 296 s on 8 vCPUs (AMD EPYC 9755).", "the phases, bands and saddle relaxed again in r²SCAN, in our DFT code, with steps from PET-MAD (96 atoms): 431 s on 8 vCPUs (AMD EPYC 9755).", "r²SCAN single points in our DFT code, with a search for lower electronic states (96 atoms): 47 s on 8 vCPUs (AMD EPYC 9755).", "the phases, bands and saddle relaxed again in PBEsol, in our DFT code, with steps from PET-MAD (96 atoms): 446 s on 8 vCPUs (AMD EPYC 9755).", "PBEsol single points in our DFT code, with a search for lower electronic states (96 atoms): 37 s on 8 vCPUs (AMD EPYC 9755).", "the phases, bands and saddle relaxed again in LDA, in our DFT code, with steps from PET-MAD (96 atoms): 427 s on 8 vCPUs (AMD EPYC 9755).", "LDA single points in our DFT code, with a search for lower electronic states (96 atoms): 33 s on 8 vCPUs (AMD EPYC 9755).", "HSE06 single points in our DFT code, with a search for lower electronic states (96 atoms): 24 s on one H100."]}